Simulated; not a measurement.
{"formula": "NdSbO4", "space_group": "P2_1/c", "property": "Raman spectrum", "method": {"name": "harmonic modes at Γ, from force constants, Born charges and Raman tensors by perturbation theory in r²SCAN, with Placzek's formula for a powder's areas at 532 nm and 300 K, off resonance", "program": "Our DFT code, with our own scripts for the modes, their symmetries and their areas", "known_error": "In our tests on 40 insulators, half of 110 measured Raman lines were met within 1.4%, and nine in ten within 7%; the line of largest area was the one that is measured strongest in 8 of 10 crystals (whose spectra we took from memory), and no efficiency was set against a measured one."}, "notes": ["Strongest means of largest area. Widths aren't calculated, and a narrow line may stand taller.", "Only a few kinds of bond are examined in naming a mode's motion, so it may also stretch others.", "Our tests of these vibrations against measurement had no crystal with a partly filled 4f shell in the core.", "The values leave out spin–orbit coupling.", "The remaining notes are on the crystal's structure and ground state.", "Nd is calculated as trivalent, with its 4f electrons held in the core, so their moment and levels are left out. Its PAW file is pslibrary's, regenerated with an added f projector that was set by agreement with VASP.", "The gap in r²SCAN is usually too narrow, but the 4f levels that are left out, above all Pr's and Tb's, can really lie inside a wide gap, and make the real one narrower still.", "The ground state's values with spin–orbit coupling are our DFT code's without it, plus the changes that VASP finds in r²SCAN, since our DFT code can't add it with our PAW files that hold 4f electrons in the core."], "caution": "The crystal's structure or ground state is in some doubt; see the notes after the results.", "values": {"lines_allowed_by_symmetry": 36, "strongest_line_cm-1": 720, "strongest_line_percent_of_area": 22, "strongest_line_efficiency_1e-9_per_cm_per_sr": 150, "total_efficiency_1e-9_per_cm_per_sr": 660, "lines": [{"frequency_cm-1": 65, "symmetry": "Bg", "area_percent_of_strongest": 4, "kinetic_energy_and_motion": "Nd 80%"}, {"frequency_cm-1": 97, "symmetry": "Ag", "area_percent_of_strongest": 1, "kinetic_energy_and_motion": "Nd 58%, Sb 33%"}, {"frequency_cm-1": 102, "symmetry": "Ag", "area_percent_of_strongest": 12, "kinetic_energy_and_motion": "Nd 86%"}, {"frequency_cm-1": 106, "symmetry": "Bg", "area_percent_of_strongest": 15, "kinetic_energy_and_motion": "Sb 34%, O 33%, Nd 32%"}, {"frequency_cm-1": 138, "symmetry": "Ag", "area_percent_of_strongest": 2, "kinetic_energy_and_motion": "Nd 93%"}, {"frequency_cm-1": 146, "symmetry": "Bg", "area_percent_of_strongest": 2, "kinetic_energy_and_motion": "Nd 55%, Sb 35%"}, {"frequency_cm-1": 149, "symmetry": "Ag", "area_percent_of_strongest": 18, "kinetic_energy_and_motion": "Sb 59%, Nd 30%"}, {"frequency_cm-1": 159, "symmetry": "Ag", "area_percent_of_strongest": 7, "kinetic_energy_and_motion": "Sb 67%, O 20%"}, {"frequency_cm-1": 171, "symmetry": "Bg", "area_percent_of_strongest": "<1", "kinetic_energy_and_motion": "Nd 43%, O 42%"}, {"frequency_cm-1": 183, "symmetry": "Ag", "area_percent_of_strongest": 5, "kinetic_energy_and_motion": "Sb 55%, O 40%"}, {"frequency_cm-1": 191, "symmetry": "Bg", "area_percent_of_strongest": "<1", "kinetic_energy_and_motion": "O 52%, Nd 32%, Sb 16%"}, {"frequency_cm-1": 220, "symmetry": "Ag", "area_percent_of_strongest": 12, "kinetic_energy_and_motion": "O 90%"}, {"frequency_cm-1": 231, "symmetry": "Bg", "area_percent_of_strongest": 3, "kinetic_energy_and_motion": "Sb 57%, O 32%"}, {"frequency_cm-1": 271, "symmetry": "Bg", "area_percent_of_strongest": 8, "kinetic_energy_and_motion": "O 36%, Sb 35%, Nd 29%"}, {"frequency_cm-1": 279, "symmetry": "Ag", "area_percent_of_strongest": 26, "kinetic_energy_and_motion": "O 84%"}, {"frequency_cm-1": 292, "symmetry": "Bg", "area_percent_of_strongest": "<1", "kinetic_energy_and_motion": "O 65%, Sb 26%"}, {"frequency_cm-1": 310, "symmetry": "Ag", "area_percent_of_strongest": 32, "kinetic_energy_and_motion": "O 94%"}, {"frequency_cm-1": 336, "symmetry": "Bg", "area_percent_of_strongest": 9, "kinetic_energy_and_motion": "O 91%"}, {"frequency_cm-1": 356, "symmetry": "Ag", "area_percent_of_strongest": 31, "kinetic_energy_and_motion": "O 91%"}, {"frequency_cm-1": 367, "symmetry": "Ag", "area_percent_of_strongest": "<1", "kinetic_energy_and_motion": "O 79%, Sb 17%"}, {"frequency_cm-1": 375, "symmetry": "Bg", "area_percent_of_strongest": 11, "kinetic_energy_and_motion": "O 90%"}, {"frequency_cm-1": 377, "symmetry": "Ag", "area_percent_of_strongest": 47, "kinetic_energy_and_motion": "O 93%"}, {"frequency_cm-1": 427, "symmetry": "Bg", "area_percent_of_strongest": 7, "kinetic_energy_and_motion": "O 83%, Sb 16%"}, {"frequency_cm-1": 436, "symmetry": "Bg", "area_percent_of_strongest": 15, "kinetic_energy_and_motion": "O 90%"}, {"frequency_cm-1": 457, "symmetry": "Bg", "area_percent_of_strongest": "<1", "kinetic_energy_and_motion": "O 87%"}, {"frequency_cm-1": 457, "symmetry": "Ag", "area_percent_of_strongest": 2, "kinetic_energy_and_motion": "O 98%"}, {"frequency_cm-1": 491, "symmetry": "Ag", "area_percent_of_strongest": 11, "kinetic_energy_and_motion": "O 94%"}, {"frequency_cm-1": 530, "symmetry": "Ag", "area_percent_of_strongest": 36, "kinetic_energy_and_motion": "O 97%; stretches Sb–O"}, {"frequency_cm-1": 538, "symmetry": "Bg", "area_percent_of_strongest": 3, "kinetic_energy_and_motion": "O 95%; stretches Sb–O"}, {"frequency_cm-1": 558, "symmetry": "Bg", "area_percent_of_strongest": 6, "kinetic_energy_and_motion": "O 95%; stretches Sb–O"}, {"frequency_cm-1": 602, "symmetry": "Bg", "area_percent_of_strongest": "<1", "kinetic_energy_and_motion": "O 97%; stretches Sb–O"}, {"frequency_cm-1": 654, "symmetry": "Ag", "area_percent_of_strongest": 5, "kinetic_energy_and_motion": "O 96%; stretches Sb–O"}, {"frequency_cm-1": 677, "symmetry": "Ag", "area_percent_of_strongest": 7, "kinetic_energy_and_motion": "O 96%; stretches Sb–O"}, {"frequency_cm-1": 680, "symmetry": "Bg", "area_percent_of_strongest": 5, "kinetic_energy_and_motion": "O 95%; stretches Sb–O"}, {"frequency_cm-1": 720, "symmetry": "Ag", "area_percent_of_strongest": 100, "kinetic_energy_and_motion": "O 94%; stretches Sb–O"}, {"frequency_cm-1": 759, "symmetry": "Bg", "area_percent_of_strongest": 1, "kinetic_energy_and_motion": "O 99%; stretches Sb–O"}], "optical_modes_by_where_symmetry_allows_them": {"Raman": "18Ag + 18Bg", "infrared": "17Au + 16Bu"}, "mean_electronic_permittivity": 4.14}, "structure": {"cell": {"a": 7.678, "b": 5.52, "c": 7.675, "beta": 100.36}, "sites": [["Nd", "4e", 0.1508, 0.2258, 0.3994], ["Sb", "4e", 0.3365, 0.7317, 0.1987], ["O", "4e", 0.1203, 0.5237, 0.1735], ["O", "4e", 0.1729, 0.5032, 0.6298], ["O", "4e", 0.3325, 0.6417, 0.9452], ["O", "4e", 0.4398, 0.0886, 0.7968]], "relaxed_in": "r²SCAN", "starting_structure": "a calculated one from the Materials Project"}, "ground_state": {"method": "r²SCAN", "program": "our DFT code", "energy_above_hull_meV_per_atom": 0, "magnetic_order_without_4f_moments": "none"}, "notes_on_the_results": {"notes": ["In the vibration at 720 cm⁻¹, with the largest move of an atom taken as 0.1 Å, the first-order changes of length include −0.02 to +0.11 Å for Sb–O (1.94 to 2.03 Å long, and changing most at 1.94) and −0.08 to −0.01 Å for Nd–O (2.32 to 2.69 Å long, and changing most at 2.32).", "For the three strongest lines, the sites with at least 15% of the kinetic energy are: O2 (78%) in the Ag line at 720 cm⁻¹; O4 (50%) and O2 (37%) in the Ag line at 377 cm⁻¹; O1 (58%) and O4 (19%) in the Ag line at 530 cm⁻¹. An element's sites are numbered in the structure's order.", "A separate calculation of its harmonic spectrum, by frozen waves, found no imaginary mode at its own wavevectors.", "The remaining notes are on the crystal's structure and ground state.", "Learned potentials relaxed some other structures of this formula and put them higher, and DFT didn't calculate them, so one may still be lower."]}, "run_times": {"this_property": ["Our DFT code, r²SCAN DFPT Γ-point phonons, permittivity and Born charges with their ground state (24 atoms, 32 k-points, 256-point k-mesh for the field's response in a reduced basis): 16 min on 16 vCPUs (AMD EPYC).", "Our DFT code, r²SCAN DFPT Raman tensors and χ⁽²⁾ with their ground state (24 atoms, 12 k-points, 96-point k-mesh for the field's response in a reduced basis): 11 min on 16 vCPUs (AMD EPYC).", "Together these used 7.2 vCPU-hours."]}}